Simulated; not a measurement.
{"formula": "Tl8NpSe6", "space_group": "R-3", "property": "Mössbauer parameters", "of": {"nucleus": "237Np"}, "method": {"name": "r²SCAN+rVV10", "program": "dft", "known_error": "In our tests its isomer shifts missed 6 measured ones by 6 mm/s on average, of a range of 92."}, "notes": ["The parameters are for atoms at rest. They are calculated with harder PAW data than usual. Velocities are for the γ ray of 59.54 keV. The coupling is eQVzz, for the ground level's tabulated quadrupole moment Q of +3886 mb (Stone, IAEA, INDC(NDS)-0833, 2021).", "The isomer shift is against NpAl₂, from the density at the nucleus by a straight line that is fitted to the measured shifts of 6 sites. So few sites, of which only one is in a metal, make the known error itself unsure. The one of Np(VI) was missed by 16 mm/s when it was left out of the fit. We haven't compared this nucleus's calculated couplings with measured ones.", "Spin–orbit coupling is left out, which can move the gradients at and beside Tl and Np. In our tests it moved some heavy elements' by next to nothing, and Bi's in Bi₂Se₃ by over half.", "The gradients are those of the magnetic state, whose order, uneven filling of the orbitals or slight distortion can give a site a gradient or an asymmetry that the structure's symmetry forbids.", "The remaining notes are on the crystal's structure and ground state.", "A partly filled 5f shell has several states in r²SCAN, and a calculation can end in one that is up to 0.1 eV per atom above the lowest, with another gap and another ranking of the magnetic orders.", "The ground state's moments on neptunium are the spins alone, without the orbital moments that spin–orbit coupling brings. The real moments on neptunium, and their order, may be quite different, or they may vanish.", "r²SCAN puts the filled 5f levels of neptunium too high and the empty ones too low, so the real gap may be much wider than r²SCAN's.", "r²SCAN+rVV10 can choose the wrong magnetic order, or give one to a crystal that really has none."], "structure": {"cell": {"a": 7.653, "c": 27.917}, "sites": [["Tl", "6c", 0, 0, 0.331], ["Tl", "18f", 0.0061, 0.3228, 0.2132], ["Np", "3a", 0, 0, 0], ["Se", "18f", 0.0133, 0.3033, 0.0614]], "relaxed_in": "r²SCAN+rVV10", "starting_structure": "a calculated one from the Alexandria database"}, "values": {"sites": {"Np": {"isomer_shift_mm_per_s": 0, "quadrupole_coupling_mm_per_s": null}}}, "ground_state": {"method": "r²SCAN+rVV10", "program": "dft", "energy_above_hull_meV_per_atom": 24, "magnetic_order": "antiferromagnetic"}, "notes_on_the_results": {"notes": ["At Np the calculation gives a quadrupole coupling eQVzz of −16.16 mm/s, from Vzz = −8.26 along c and η = 0.01, with Vzz in 10²¹ V/m².", "No quadrupole coupling is given as a value, since the f shell may be partly filled, and this calculation can't be relied on for which of its orbitals are filled.", "No hyperfine field is given, since at Np it usually comes mostly from the 5f electrons' orbital moment, which needs spin–orbit coupling."]}, "run_times": {"this_property": ["r²SCAN+rVV10 single point with electric field gradients (30 atoms, 48 k-points, spin-polarised, 800 eV cutoff): 11 min on 32 vCPUs (Intel Xeon)."]}}